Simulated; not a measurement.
{"formula": "C22H16O", "space_group": "P-1", "property": "Bader charges", "method": {"name": "r²SCAN+rVV10, with Bader's analysis of the density", "program": "our DFT code", "known_error": "In our tests on over 100 crystals, our DFT code's and VASP's mean charges of an element differed by 0.01 e in the median, and by about 0.3 e at most, in perchlorates, where our DFT code's match a calculation with all the electrons."}, "notes": ["Sites are numbered by element in the order of the structure's list, and are given only where an element's atoms differ by 0.05 e or more.", "A Bader charge is not an oxidation state: in a salt it's usually smaller, and in an alloy it also counts how the atoms share the space.", "Our own script averages the atoms' charges, and gives any maximum of the density on a bond between two like atoms of a non-metal or metalloid to those atoms.", "The remaining notes are on the crystal's structure and ground state.", "In a crystal of molecules, the gap in r²SCAN+rVV10 was typically 35 to 45% narrower than by G₀W₀ in our tests."], "values": {"mean_charges_e": {"C": 0.01, "H": 0.06, "O": -1.19}, "charges_of_unlike_sites_e": {"C1": -0.05, "C2": -0.06, "C3": -0.04, "C4": -0.06, "C5": -0.02, "C6": -0.02, "C7": -0.05, "C8": -0.03, "C9": -0.03, "C10": -0.03, "C11": -0.04, "C12": -0.01, "C13": -0.01, "C14": 0.0, "C15": 1.0, "C16": -0.03, "C17": -0.03, "C18": -0.02, "C19": -0.04, "C20": -0.03, "C21": -0.04, "C22": -0.04, "H1": 0.05, "H2": 0.05, "H3": 0.1, "H4": 0.05, "H5": 0.06, "H6": 0.05, "H7": 0.08, "H8": 0.04, "H9": 0.05, "H10": 0.03, "H11": 0.06, "H12": 0.07, "H13": 0.05, "H14": 0.02, "H15": 0.06, "H16": 0.06}, "mean_basin_volumes_Å3": {"C": 10.5, "H": 6.5, "O": 17.2}}, "structure": {"cell": {"a": 6.691, "b": 10.094, "c": 11.479, "alpha": 107.86, "beta": 93.66, "gamma": 100.19}, "sites": [["C", "2i", -0.0167, 0.2255, 0.0672], ["C", "2i", 0.0437, 0.1638, 0.8549], ["C", "2i", 0.0759, 0.1499, 0.9711], ["C", "2i", 0.0809, 0.7462, 0.164], ["C", "2i", 0.1402, 0.6812, 0.9498], ["C", "2i", 0.1728, 0.6674, 0.0681], ["C", "2i", 0.2083, 0.585, 0.8438], ["C", "2i", 0.2021, 0.2471, 0.4115], ["C", "2i", 0.2129, 0.3822, 0.4047], ["C", "2i", 0.2273, 0.2294, 0.5272], ["C", "2i", 0.2439, 0.5001, 0.5121], ["C", "2i", 0.2593, 0.3451, 0.6338], ["C", "2i", 0.2641, 0.4829, 0.6292], ["C", "2i", 0.2739, 0.6065, 0.7401], ["C", "2i", 0.2543, 0.6415, 0.4986], ["C", "2i", 0.3106, 0.5745, 0.0927], ["C", "2i", 0.3177, 0.7655, 0.6113], ["C", "2i", 0.3385, 0.7475, 0.7276], ["C", "2i", 0.3747, 0.9004, 0.5992], ["C", "2i", 0.4342, 0.8658, 0.8287], ["C", "2i", 0.4643, 0.0165, 0.7003], ["C", "2i", 0.4985, 0.9975, 0.8151], ["H", "2i", 0.0101, 0.2157, 0.158], ["H", "2i", 0.1154, 0.1044, 0.7793], ["H", "2i", 0.1085, 0.736, 0.2547], ["H", "2i", 0.1726, 0.08, 0.9869], ["H", "2i", 0.1795, 0.4758, 0.8443], ["H", "2i", 0.1792, 0.1556, 0.3283], ["H", "2i", 0.1982, 0.4015, 0.317], ["H", "2i", 0.2234, 0.124, 0.5336], ["H", "2i", 0.2817, 0.3282, 0.722], ["H", "2i", 0.2633, 0.4649, 0.0303], ["H", "2i", 0.3111, 0.5729, 0.1873], ["H", "2i", 0.3527, 0.9088, 0.5076], ["H", "2i", 0.4633, 0.8517, 0.9176], ["H", "2i", 0.4676, 0.6129, 0.0782], ["H", "2i", 0.4203, 0.9136, 0.107], ["H", "2i", 0.5141, 0.1207, 0.6907], ["O", "2i", 0.2245, 0.656, 0.3968]], "relaxed_in": "r²SCAN+rVV10", "starting_structure": "a measured one from the Crystallography Open Database"}, "ground_state": {"method": "r²SCAN+rVV10", "program": "our DFT code", "energy_above_hull_meV_per_atom": 172, "magnetic_order": "none"}, "notes_on_the_results": {"notes": ["The basins leave out 2% of the cell, where the density is under 0.001 electrons per bohr³.", "The remaining notes are on the crystal's structure and ground state.", "Its volume ends 8% smaller than in the measured structure from which it began. The calculation leaves out thermal and zero-point expansion."]}, "run_times": {"this_property": ["Our DFT code, r²SCAN+rVV10 single point with Bader charges (78 atoms, 72 k-points): 72 s on 16 vCPUs (Intel Xeon)."]}}